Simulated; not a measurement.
{"reaction": "MgCp2(OH2) → MgCp2 + H2O", "what": "Loss of OH2 from aquabis(cyclopentadienyl)magnesium as a neutral molecule, in the gas", "ligands": {"Cp": "cyclopentadienyl", "OH2": "aqua"}, "about": "Each species is calculated as one uncharged molecule in vacuum, in its lowest form found, whatever its form in a real solid, liquid or vapour. Molecules are chosen to fill series, and some have never been made.", "series": ["Loss of L from MgCp2L as a neutral molecule, in the gas"], "method": {"program": "The DFT code, in Gaussian basis sets, with all electrons and scalar relativity (X2C).", "structures": "Shapes, conformers and spins were searched with the learned potential OrbMol-v2. The lowest few of each spin were then relaxed in PBE0-D3(BJ), which also gave the harmonic vibrations. That used x2c-TZVPPall on C and H, and the energies' basis on other atoms.", "energies": "Single points on those structures, each with a search for lower electronic states, in x2c-TZVPPall (quadruple zeta from K on) with added diffuse functions, and with no counterpoise correction. Open shells are unrestricted, and so is a singlet where that lowers it. Each species has the spin that is lowest in ωB97M-V, which is the main method. ωB97M(2) is a double hybrid.", "CCSD(T)": "On restricted Hartree–Fock orbitals, in x2c-TZVPPall, plus MP2's change on going to x2c-QZVPPall with added diffuse functions. Hf to Hg instead have cc-pwCVTZ-PP and cc-pwCVQZ-PP, with core potentials. The valence is correlated, with any shells just under it, and the rest is frozen. It isn't extrapolated to a complete basis.", "thermal_terms": "An ideal gas at 1 bar, of rigid rotors with PBE0-D3(BJ)'s unscaled harmonic vibrations. The entropy of modes under about 100 cm⁻¹ is damped by Grimme's formula. Only one conformer counts, so entropies and free energies of floppy molecules are rough. All the methods share these terms, and the spin–orbit shift.", "charges_and_bond_orders": "Intrinsic charges and spin populations come from the DFT code's own form of intrinsic atomic orbitals, and bond orders are Wiberg–Mayer indices in similar orbitals.", "spin_orbit_coupling": "Only degenerate radicals' first-order lowering is counted, from their PBE0 orbitals, or for a free atom from the DFT code's built-in PBE atom."}, "check_against_measurements": "This reaction counts as unchecked, as the check had too few cases like it. On 25 measured binding enthalpies of neutral ligands (mostly CO on transition metals, and amines and ethers on group 13), ωB97M-V is off by a mean of 13 kJ/mol (12%), and misses the marks that were set beforehand.", "check_of_the_search": "Of 139 random reactions that were searched again, with 2.5 times the effort and other random starts, 0 of 263 species and 2 of 32 saddles came out over 4 kJ/mol lower. The largest fall in a barrier was 41 kJ/mol (13%). The reaction enthalpies moved by a mean of 0.1 kJ/mol (0.04%). That leaves out 1 whose repeat hadn't ended.", "products_less_reactants": {"enthalpy_at_298_K_kJ_per_mol": {"ωB97M-V": 24.5, "PBE0-D3(BJ)": 21.5, "r²SCAN-D4": 25.3, "ωB97M(2)": 21.8, "CCSD(T)": 21.6}, "agreement": "The 5 values agree on its sign. They span 4 kJ/mol, or 15% of ωB97M-V's.", "its_parts_kJ_per_mol": {"ωB97M-V electronic energy": 29.9, "spin–orbit shift": 0.0, "PBE0-D3(BJ) zero-point energy": -6.5, "heating to 298 K": 1.1}, "PBE0-D3(BJ)_entropy_at_298_K_J_per_mol_K": 107, "ωB97M-V_Gibbs_energy_at_1_bar_kJ_per_mol": {"298 K": -7, "500 K": -30, "700 K": -51}, "D3(BJ)_dispersion's_part_of_PBE0's_value_kJ_per_mol": 10.1}, "the_broken_bond_in_PBE0-D3(BJ)": {"ligand": "OH2", "distances_Å": {"Mg–O": 2.121}, "bond_order": 0.14, "relaxed_force_constant_N_per_m": 50, "ligand's_intrinsic_charge_e": 0.03, "ligand's_Bader_charge_e": -0.03, "electronic_energy_to_part_the_unrelaxed_fragments_kJ_per_mol": 67, "their_relaxation_afterwards_kJ_per_mol": {"the rest": -39, "the ligand": -1}}, "ceilings_on_the_rate": {"method": "A rough ceiling, as no path was searched: the equilibrium constant, times the rate at which the two products would rejoin if every collision of hard spheres 5 Å across did so, and at most kT/h. A barrier to rejoining, a change of spin or the need to line up makes the real rate lower, perhaps by powers of ten. It's the forward rate alone, in the high-pressure limit, so a small molecule at a reactor's pressure can be far slower, and a surface far faster. The rates aren't checked against measurements, and an error of 10 kJ/mol changes one 8-fold at 300 °C. The methods share their entropies, whose error can be tenfold too, and isn't in the spread.", "200 °C": {"log10_of_the_rate_per_s": {"ωB97M-V": 12.9, "PBE0-D3(BJ)": 13.0, "r²SCAN-D4": 12.8, "ωB97M(2)": 13.0, "CCSD(T)": 13.0}, "spread_across_methods_in_powers_of_ten": 0.2, "at the cap that kT/h sets": ["PBE0-D3(BJ)", "ωB97M(2)", "CCSD(T)"], "in_ωB97M-V": {"set_by": "the products' parting", "ΔH_kJ_per_mol": 22, "log10_of_the_prefactor_of_exp(−ΔH/RT)_per_s": 15.4}}, "300 °C": "In every method it's at the cap that kT/h sets, 10^13.1 per s, so the energies don't limit it.", "400 °C": "In every method it's at the cap that kT/h sets, 10^13.1 per s, so the energies don't limit it."}, "species": [{"species": "MgCp2(OH2)", "name": "aquabis(cyclopentadienyl)magnesium", "formula": "C10H12MgO", "spin": "singlet", "starts_relaxed": {"by the learned potential": 48, "by DFT, until clearly higher": 5}, "in_PBE0-D3(BJ)": {"bonds_to_the_centre": [{"ligand": "Cp", "count": 1, "binds": "by 5 of its 5 possible donor atoms", "distances_Å": {"Mg–C": [2.359, 2.387, 2.393, 2.454, 2.463]}, "sum_of_those_bonds'_orders": 0.26, "ligand's_intrinsic_charge_e": -0.9}, {"ligand": "Cp", "count": 1, "binds": "by 5 of its 5 possible donor atoms", "distances_Å": {"Mg–C": [2.356, 2.362, 2.429, 2.454, 2.5]}, "sum_of_those_bonds'_orders": 0.25, "ligand's_intrinsic_charge_e": -0.89}, {"ligand": "OH2", "count": 1, "distances_Å": {"Mg–O": 2.121}, "bond_order": 0.14, "relaxed_force_constant_N_per_m": 50, "ligand's_intrinsic_charge_e": 0.03}], "angles_degrees": {"Cp–Mg–Cp": [151], "Cp–Mg–O": [104, 105]}, "centre's_charge_e": {"intrinsic": 1.76, "Bader": 1.74}, "dipole_moment_D": 3.86, "highest_filled_level_eV": -5.84, "orbital_gap_eV": 5.01, "zero_point_energy_kJ_per_mol": 502.8, "entropy_at_298_K_J_per_mol_K": 472, "strongest_harmonic_infrared_bands_[cm⁻¹,km/mol]": [[319, 223], [383, 91], [526, 110], [785, 411], [1588, 181]], "atoms_Å": "Mg 0.000 0.000 0.000; C -1.364 0.738 -1.913; C -0.080 1.297 -2.081; C 0.165 2.165 -0.992; C -0.972 2.144 -0.157; C -1.911 1.249 -0.717; H -1.855 0.048 -2.584; H 0.588 1.132 -2.916; H 1.055 2.757 -0.838; H -1.098 2.705 0.756; H -2.890 1.025 -0.319; C 1.854 -0.166 1.560; C 0.758 0.469 2.181; C -0.287 -0.474 2.296; C 0.170 -1.700 1.762; C 1.495 -1.510 1.318; H 2.812 0.285 1.347; H 0.723 1.498 2.502; H -1.257 -0.296 2.737; H -0.391 -2.622 1.725; H 2.145 -2.271 0.906; O 0.229 -1.655 -1.306; H 0.333 -1.438 -2.236; H 0.938 -2.248 -1.043"}}, {"species": "MgCp2", "name": "bis(cyclopentadienyl)magnesium", "formula": "C10H10Mg", "spin": "singlet", "starts_relaxed": {"by the learned potential": 32, "by DFT, until clearly higher": 1}, "in_PBE0-D3(BJ)": {"bonds_to_the_centre": [{"ligand": "Cp", "count": 2, "binds": "by 5 of its 5 possible donor atoms", "distances_Å": {"Mg–C": [2.323, 2.323, 2.323, 2.324, 2.324]}, "sum_of_those_bonds'_orders": 0.31, "ligand's_intrinsic_charge_e": -0.9}], "angles_degrees": {"Cp–Mg–Cp": [180]}, "centre's_charge_e": {"intrinsic": 1.79, "Bader": 1.71}, "dipole_moment_D": 0.01, "highest_filled_level_eV": -6.36, "orbital_gap_eV": 6.09, "zero_point_energy_kJ_per_mol": 439.6, "entropy_at_298_K_J_per_mol_K": 390, "strongest_harmonic_infrared_bands_[cm⁻¹,km/mol]": [[502, 90], [797, 558], [1035, 85], [1154, 8], [3247, 12]], "atoms_Å": "Mg 0.000 0.000 0.000; C 0.705 0.125 -2.211; C 1.065 1.336 -1.575; C -0.123 1.995 -1.184; C -1.218 1.192 -1.578; C -0.707 0.036 -2.212; H 1.387 -0.598 -2.632; H 2.071 1.699 -1.426; H -0.184 2.951 -0.685; H -2.263 1.426 -1.433; H -1.291 -0.767 -2.636; C 0.603 0.013 2.243; C 1.249 -1.086 1.632; C 0.253 -1.985 1.184; C -1.008 -1.440 1.519; C -0.792 -0.205 2.173; H 1.090 0.864 2.696; H 2.316 -1.222 1.536; H 0.426 -2.927 0.686; H -1.968 -1.894 1.321; H -1.558 0.448 2.564"}}, {"species": "H2O", "name": "water", "formula": "H2O", "smiles": "O", "spin": "singlet"}], "run_times": ["search over shapes, conformers and spins, with the learned potential OrbMol-v2, 3 runs (3 to 24 atoms): 13 to 200 s each on 4 vCPUs (AMD EPYC).", "PBE0-D3(BJ) relaxations and vibrations, in the DFT code, 2 runs (21 to 24 atoms): 76 to 437 s each on 8 vCPUs (AMD EPYC).", "single points in four functionals, with PBE0's charges and bond orders, in the DFT code, 2 runs (21 to 24 atoms): 90 to 215 s each on 8 vCPUs (AMD EPYC).", "PBE0-D3(BJ) relaxations and vibrations, in the DFT code (3 atoms): 7 s on 4 vCPUs (AMD EPYC).", "single points in four functionals, with PBE0's charges and bond orders, in the DFT code (3 atoms): 13 s on 4 vCPUs (AMD EPYC).", "CCSD(T) in a triple-zeta basis, and MP2 in a quadruple-zeta one, in the DFT code (24 atoms): 32 s on one H200.", "CCSD(T) in a triple-zeta basis, and MP2 in a quadruple-zeta one, in the DFT code (21 atoms): 328 s on 32 vCPUs (AMD EPYC).", "CCSD(T) in a triple-zeta basis, and MP2 in a quadruple-zeta one, in the DFT code (3 atoms): 3 s on 4 vCPUs (AMD EPYC).", "PBE0-D3(BJ) single points of the two unrelaxed fragments, in the DFT code (21 atoms): 11 s on 8 vCPUs (AMD EPYC)."]}